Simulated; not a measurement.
{"formula": "SeS", "space_group": "P1", "property": "refractive index and optical absorption", "method": {"name": "r²SCAN+rVV10 by independent particles, moved to HSE06's gap, without excitons, local fields, phonons or spin–orbit coupling", "program": "dft", "known_error": "In our tests on 54 crystals with direct gaps over 1.2 eV, it missed the refractive index measured below the gap by 3% on average, while Abbe numbers were about a quarter too high, and absorption near the edge was often only half the measured."}, "notes": ["Local fields would lower the index and the absorption most for light polarised perpendicular to its chains.", "The onsets share the error of HSE06's gap. In our tests on 150 semiconductors to which it gave 1 to 4 eV, HSE06 missed the measured gap by 0.3 eV on average, and was up to about 1 eV too narrow in ionic ones.", "Coordinates of k are in the reciprocal axes of the conventional cell.", "The remaining notes are on the crystal's structure and ground state.", "The gap in r²SCAN+rVV10 is typically 20 to 30% too narrow, by our tests."], "structure": {"cell": {"a": 4.273, "b": 4.34, "c": 9.434, "alpha": 89.98, "beta": 90.27, "gamma": 118.15}, "sites": [["Se", "1a", 0, 0, 0], ["Se", "1a", 0.0042, 0.0058, 0.5108], ["Se", "1a", 0.7728, 0.2282, 0.1783], ["S", "1a", 0.5772, 0.8123, 0.8314], ["S", "1a", 0.5829, 0.811, 0.3437], ["S", "1a", 0.7697, 0.1977, 0.6795]], "relaxed_in": "r²SCAN+rVV10", "starting_structure": "a guess, made by putting other elements into another crystal's structure, and relaxing or resizing it with learned potentials"}, "values": {"refractive_index_at_long_wavelengths": 2.7, "electronic_permittivity": 7.28, "refractive_index_at_589_nm": 3.02, "refractive_index_at_589_nm_by_polarisation": {"at 40° from b": 2.65, "at 12° from a": 2.88, "at 4° from c": 3.48}, "birefringence_at_long_wavelengths": 0.681, "birefringence_at_589_nm": 0.832, "abbe_number": null, "onset_of_direct_absorption_at_1_per_μm_eV": 2.48, "onset_above_band_gap_eV": 0.26, "onset_of_direct_absorption_at_10_per_μm_eV": 2.61, "direct_absorption_at_589_nm_per_μm": 0, "efficiency_of_an_ideal_solar_cell_0.5_μm_thick_by_direct_absorption_percent": 11.3}, "ground_state": {"method": "r²SCAN+rVV10", "program": "dft", "energy_above_hull_meV_per_atom": 42, "magnetic_order": "none"}, "notes_on_the_results": {"notes": ["Every transition is moved up by 0.65 eV, which makes the least direct gap 2.47 eV, as in HSE06. The band gap in HSE06 is 2.22 eV, and without phonons nothing is absorbed between the two.", "The transition across r²SCAN+rVV10's least direct gap, at a point near k = (−0.38, 0.62, 0.01), is allowed: its Kane energy 2|p|²/m is 1.26 eV, as a mean over polarisations.", "Some polarisation reaches 1 per μm at 2.47 eV, and at 2.57 eV all of them do, a spread of 0.09 eV. The first polarisation lies at 25° from a and the last at 45° from c, 86° apart.", "Up to 9 eV, the mean ε₂, smoothed, has peaks of 14 at 4.4 eV and 3.9 at 6.8 eV.", "The mean index rises by 0.5617 from 656 to 486 nm, for an Abbe number of 3.6, which doesn't count, since the crystal absorbs at or near those wavelengths.", "Sunlight (AM1.5G) offers 10.2 mA/cm² above the band gap of 2.22 eV, of which a film 500 nm thick on a mirror, with no reflection at its front, absorbs 6.4 by direct transitions. With only the radiative loss of a perfect absorber with that gap, a film's efficiency would be 11.3%."]}, "run_times": {"this_property": ["HSE06 single point with band energies (6 atoms, 72 k-points, bands at 5 k-points): 27 s on 16 vCPUs (AMD EPYC).", "r²SCAN+rVV10 single point with independent-particle optics, 2 runs (6 atoms, 140 k-points): 34 s (1 k-point for the optics, 12 empty bands) and 7.2 min (29 empty bands) on 4 vCPUs (AMD EPYC).", "Together these used 38 vCPU-minutes."]}}